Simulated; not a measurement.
{"formula": "FeH", "space_group": "P6_3/mmc", "property": "magnetic ground state among collinear orders", "method": {"name": "r²SCAN", "program": "dft", "known_error": "On metals of V to Ni other than oxides and halides in our tests, it told rightly whether a magnet has a net moment or is an antiferromagnet in 82 of 96, made strong magnets' net moments 14% too large on average, and gave moments to 13 of 22 that have no magnetic order. Its competing phases and elements may have used any of our builds. Put on one zero, their energies agreed within 0.13 meV per atom in nine of ten, but about one magnetic run in fifty ended in another state."}, "notes": ["The moments are spins alone, and a site's is that within a sphere whose radius is about 0.4 of its atom's shortest bond.", "A label such as Fe1 counts that element's sites, in the structure's order.", "Moments that are too large can reverse the polarisation's sign, as they do in iron.", "In our tests r²SCAN made most magnetic metals' net moments too large, a few by over half. A weak moment can be several times too large, and even a large one may not be real.", "r²SCAN puts the magnetic metals Cr, Fe and Co too low in energy beside many of their compounds, so this crystal's energy above the hull may be too high."], "caution": "Some of these results are doubtful; see the notes after them.", "structure": {"cell": {"a": 2.632, "c": 9.127}, "sites": [["Fe", "2a", 0, 0, 0], ["Fe", "2c", "1/3", "2/3", 0.25], ["H", "4f", "1/3", "2/3", 0.6221]], "relaxed_in": "r²SCAN", "starting_structure": "a calculated one from the Open Quantum Materials Database"}, "values": {"magnetic_order": "ferromagnetic", "kind_of_order_is_decided_in_this_method": true, "net_moment_μB_per_formula_unit": 2.59, "magnetisation_T": 2.2, "site_moments_μB": {"Fe1": 2.49, "Fe2": 2.54}, "spin_polarisation_at_fermi_level_percent": -66, "list_of_orders": [{"order": "parallel spins", "energy_meV_per_magnetic_atom": 0}, {"order": "spins opposed in none of the Fe1–Fe1 pairs at 2.63 Å, half of the Fe1–Fe2 pairs at 2.74 Å and all of the Fe2–Fe2 pairs at 4.80 Å", "energy_meV_per_magnetic_atom": 42}, {"order": "spins opposed in none of the Fe1–Fe1 pairs at 2.63 Å, half of the Fe1–Fe2 pairs at 2.74 Å and none of the Fe2–Fe2 pairs at 4.80 Å", "energy_meV_per_magnetic_atom": 44}]}, "measured": ["Measured on FeH (ε' (double hcp), P63/mmc): saturation moment per atom 1.1 μB (0 K, approximate, x about 1)."], "ground_state": {"method": "r²SCAN", "program": "dft", "energy_above_hull_meV_per_atom": 71}, "notes_on_the_results": {"notes": ["By their coarse meshes of k-points, the list's energies can be several meV off.", "The polarisation is averaged over about 0.1 eV, and is negative since it favours the minority spin.", "In a separate calculation of its elastic constants at 0 K, a strain lowered the structure's energy, so it came out mechanically unstable. These values are for it undistorted.", "Another structure of this formula, one from the Materials Project in space group Fm-3m, lies 11 meV per atom below the crystal.", "This is the lowest state found from eight collinear starts. The list's distances and energies, per Fe, are from rougher runs with fewer k-points, on the structure relaxed from parallel spins. With the two compared states relaxed and with the full k-points, the best other state lies 38 meV per Fe higher. The list leaves out further states, from +73 up."]}}